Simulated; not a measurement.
{"formula": "AgCrSe2", "space_group": "R-3m", "property": "refractive index and optical absorption", "method": {"name": "r²SCAN by independent particles, moved to HSE06's gap, without excitons, local fields, phonons or spin–orbit coupling", "program": "dft", "known_error": "We have no test on magnets, and in our tests on 54 other crystals with direct gaps over 1.2 eV, it missed the refractive index measured below the gap by 3% on average."}, "notes": ["In a magnet one shift for all transitions is crude, and those within an ion's own shell, which colour many such crystals, are missing.", "HSE06 can open a false gap in a magnetic chalcogenide, pnictide or intermetallic compound of V, Cr, Fe, Co or Ni that is really a metal, or make a real gap far too wide: in one of our tests three times the measured one.", "The onsets share the error of HSE06's gap. In our tests on 44 magnetic insulators of 3d metals, HSE06 missed the measured gap, mostly an edge of absorption, by 0.7 eV on average, and was usually too wide.", "The remaining notes are on the crystal's structure and ground state.", "The crystal lies 11 meV per atom above another structure of this formula, a measured one (COD 9012117) in space group R3m.", "r²SCAN can choose the wrong magnetic order, or give one to a crystal that really has none."], "caution": "The crystal's structure or ground state is in some doubt; see the notes after the results.", "structure": {"cell": {"a": 3.714, "c": 22.907}, "sites": [["Ag", "3a", 0, 0, 0], ["Cr", "3b", 0, 0, 0.5], ["Se", "6c", 0, 0, 0.1081]], "relaxed_in": "r²SCAN", "starting_structure": "a calculated one from the Alexandria database"}, "values": {"refractive_index_at_long_wavelengths": 2.97, "electronic_permittivity": 8.84, "refractive_index_at_589_nm": 3.55, "refractive_index_at_589_nm_by_polarisation": {"across c": 3.51, "along c": 3.65}, "birefringence_at_long_wavelengths": 0.079, "birefringence_at_589_nm": 0.133, "abbe_number": null, "onset_of_direct_absorption_at_1_per_μm_eV": 1.87, "onset_above_band_gap_eV": 0.63, "onset_of_direct_absorption_at_10_per_μm_eV": 2.11, "direct_absorption_at_589_nm_per_μm": 9.9, "efficiency_of_an_ideal_solar_cell_0.5_μm_thick_by_direct_absorption_percent": 15.2}, "ground_state": {"method": "r²SCAN", "program": "dft", "energy_above_hull_meV_per_atom": 11, "magnetic_order": "antiferromagnetic"}, "notes_on_the_results": {"notes": ["Every transition is moved up by 0.48 eV, which makes the least direct gap 1.85 eV, as in HSE06. The band gap in HSE06 is 1.24 eV, and without phonons nothing is absorbed between the two.", "The transition across r²SCAN's least direct gap is weak: its Kane energy 2|p|²/m is 0.56 eV, as a mean over polarisations (0.85 across c and 0.00 along c). That is summed over the 2 transitions within about 0.03 eV of the lowest. The first transition at that point whose mean Kane energy is 1 eV or more lies 0.63 eV higher.", "Some polarisation reaches 1 per μm at 1.86 eV, and at 2.19 eV all of them do, a spread of 0.32 eV. By axis, it is first reached at 1.86 eV across c and 2.19 eV along c.", "Up to 9 eV, the mean ε₂, smoothed by 0.1 eV, has peaks of 12 at 3.0 eV and 11 at 4.5 eV.", "Light of 589 nm lies above the direct gap, so the index there is the real part of a complex one, which we haven't tested and which can change fast with the wavelength. The mean index doesn't rise from 656 nm to 486, where it is 3.74 and 3.69, so it has no Abbe number.", "Sunlight (AM1.5G) offers 37.9 mA/cm² above the band gap of 1.24 eV, of which a film 500 nm thick on a mirror, with no reflection at its front, absorbs 17.8 by direct transitions. With only the radiative loss of a perfect absorber with that gap, a film's efficiency would be 15.2%. With so indirect a gap a real film also absorbs with a phonon's help, as silicon does, and could be far more efficient.", "The remaining notes are on the crystal's structure and ground state.", "Without a U, the gap in r²SCAN of a compound with moments on an open d shell can be several times too narrow."]}, "run_times": {"this_property": ["HSE06 single point with band energies, 2 runs (8 atoms, 49 k-points, bands at 3 k-points, spin-polarised): 35 to 51 s each on 16 vCPUs (AMD EPYC).", "PBEsol+U single point, 6 runs (8 atoms, 16 k-points, spin-polarised): 5 to 7 s each on 4 vCPUs (AMD EPYC), summing to 36 s.", "PBEsol+U search for the lowest filling of the orbitals (8 atoms, 16 k-points, spin-polarised, light settings): 4 s on 4 vCPUs (AMD EPYC).", "r²SCAN single point with independent-particle optics (8 atoms, 200 k-points, 110 bands, k·p interpolation between the k-points, spin-polarised): 90 s on 4 vCPUs (AMD EPYC).", "r²SCAN single point with independent-particle optics (8 atoms, 200 k-points, 1 k-point for the optics, 23 empty bands, spin-polarised): 25 s on 4 vCPUs (AMD EPYC).", "Together these used 33 vCPU-minutes."]}}